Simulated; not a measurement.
{"formula": "YbIrSb", "space_group": "Pnma", "property": "Mössbauer parameters", "of": {"nucleus": "193Ir"}, "method": {"name": "r²SCAN", "program": "dft", "known_error": "These runs use the DFT code's usual PAW data, as the ground state did."}, "notes": ["The hyperfine field rests on the calculated magnetic order, leaves out its orbital and dipolar parts, which can be as large, and isn't given as a value. It has hardly been tested at this nucleus, and may be several times off.", "Spin–orbit coupling is left out, which can move the gradients at and beside Yb, Ir and Sb. In our tests it moved some heavy elements' by next to nothing, and Bi's in Bi₂Se₃ by over half.", "The gradients are those of the magnetic state, whose order, uneven filling of the orbitals or slight distortion can give a site a gradient or an asymmetry that the structure's symmetry forbids.", "The remaining notes are on the crystal's structure and ground state.", "r²SCAN binds trivalent Yb too weakly, by about 0.6 eV for each Yb atom beyond its usual error, and divalent YbCl₂ by 0.4, in our tests against measurement. It also puts Yb's filled 4f levels too high, which narrows the gap of a compound of divalent Yb or closes it."], "caution": "The crystal's structure or ground state is in some doubt; see the notes after the results.", "values": {"sites": {"Ir": {"isomer_shift_mm_per_s": 0.03, "quadrupole_splitting_mm_per_s": 2.68, "Vzz_1e21_V_per_m2": 17.3, "asymmetry": 0.13, "Vzz_axis": "along a (towards a neighbouring Sb)", "contact_hyperfine_field_T": null}}}, "structure": {"cell": {"a": 7.158, "b": 4.539, "c": 7.771}, "sites": [["Yb", "4c", 0.0129, 0.25, 0.1956], ["Ir", "4c", 0.2965, 0.25, 0.9106], ["Sb", "4c", 0.1813, 0.25, 0.5866]], "relaxed_in": "r²SCAN", "starting_structure": "a calculated one from the Materials Project"}, "ground_state": {"method": "r²SCAN", "program": "dft", "energy_above_hull_meV_per_atom": 0, "magnetic_order": "ferromagnetic", "kind_of_order_is_decided_in_this_method": false}, "notes_on_the_results": {"notes": ["The parameters are for atoms at rest. Velocities are for the γ ray of 73 keV. The splitting has the sign of eQVzz, for the ground level's tabulated quadrupole moment Q of +751 mb (Stone, IAEA, INDC(NDS)-0833, 2021).", "At Ir the calculation gives a contact hyperfine field of −1.4 T, counted as positive along the crystal's net spin moment.", "By Löwdin's projections in the DFT code, Ir's d orbitals hold 8.24 electrons, and dxy + dx²−y² − (dxz + dyz)/2 − dz² is +0.01, with z along the axis of Vzz. These counts move charge from anions to cations, so they compare only between sites with like neighbours, and to about 0.03 electron. A positive imbalance makes Vzz more positive, but uneven p orbitals, which aren't counted, often outweigh it.", "The isomer shift is against Ir metal, from the density at the nucleus by a straight line that is fitted to the measured shifts of 7 sites. So few sites make the known error itself unsure, and five of them are complex ions, which we calculated in salts of our own choice.", "The remaining notes are on the crystal's structure and ground state.", "The magnetic order is undecided, since the lowest states are too close to rank with confidence. DFT often gives a metal weak moments that the real one lacks, so this one's may not be real.", "Spin–orbit coupling takes the ground state's largest spin moment from 0.28 to 0.19 μB."]}, "run_times": {"this_property": ["r²SCAN single point with electric field gradients (12 atoms, 720 k-points, spin-polarised): 89 s on 16 vCPUs (Intel Xeon).", "r²SCAN single point with electric field gradients on a coarser k-mesh as a check (12 atoms, 360 k-points, spin-polarised): 95 s on 16 vCPUs (Intel Xeon).", "r²SCAN single point (12 atoms, 360 k-points, spin-polarised): 2.3 min on 16 vCPUs (AMD EPYC).", "Together these used 85 vCPU-minutes."]}}